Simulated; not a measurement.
{"series": "The La–Se system: Hall coefficients", "what_changes": "the structure, and the share of Se where the formulas differ", "about": "These values are gathered from the members' own records, and the series may have further members that aren't given here. A pair of members is compared in the methods that have both. The methods disagree on it if two put it in opposite orders, each by more than any stated margin, and it's otherwise too close to tell if one is within that margin. Signs are counted likewise. A percentage is null where the mean size is within the margin. Agreement between methods doesn't show that they're right.", "quantities": [{"quantity": "the mean weak-field Hall coefficient at 295 K, for equal mean free paths, in 1e-10 m³/C", "methods_and_checks": ["Plane-wave PAW DFT, on perfect crystals at zero pressure, some of which may really be disordered, or stable only at another pressure or temperature. The main method is r²SCAN. Every method takes the main one's 0 K lattice. The transport is semiclassical, and the scattering isn't calculated: all states are assumed to have equal paths. The mean is a third of the Hall tensor's trace, and is negative for electrons. Our Hall coefficients missed their lab check, which was fixed beforehand for equal paths. In 15 nonmagnetic compounds at room temperature, two of them silicides and none an aluminide, the main method's differed from the measured ones by a median 59%, with one sign wrong, and 5 of 14 elements' signs were wrong too. For equal times the compounds' differed by 57%, with no sign wrong. With the phonons' own scattering they differed by 39%, with no sign wrong, in the 14 that gave a value. Most of the measurements are of films or were read off figures, and three doubtful ones were left out. Other studies of three of our worst misses, which we looked for only afterwards, differ from those used by up to tenfold and lie nearer to ours, so these figures may overstate our errors up to twofold."], "members": [{"member": "LaSe (Fm-3m)", "note": "Dispersion may matter to its structure, and was left out, so any weakly bound layers or chains may lie too far apart.", "r²SCAN": -2.87, "PBEsol": -2.94, "LAK": -2.77, "HSE06": -2.85, "r²SCAN with spin–orbit coupling": -2.85}, {"member": "La3Se4 (I-43d)", "note": "Dispersion may matter to its structure, and was left out, so any weakly bound layers or chains may lie too far apart. In HSE06 the program warned of a possible lower state, with a gap or unpaired spins, though true metals can get that warning too. None was searched for.", "r²SCAN": -9.77, "PBEsol": -9.79, "LAK": -9.96, "HSE06": -10.6, "r²SCAN with spin–orbit coupling": -9.85}], "agreement": {"margin": 0.05, "all methods": {"on_each_member's_sign": {"agree": 2, "disagree": 0}, "on_each_pair's_order": {"agree": 1, "disagree": 0}}, "PBEsol against r²SCAN": {"on_each_member's_sign": {"agree": 2, "disagree": 0}, "on_each_pair's_order": {"agree": 1, "disagree": 0}, "mean_difference": -0.045, "mean_absolute_difference_as_percent_of_the_mean_size": 0.7, "mean_absolute_difference_in_changes_between_members_as_percent_of_their_mean_size": 0.7}, "LAK against r²SCAN": {"on_each_member's_sign": {"agree": 2, "disagree": 0}, "on_each_pair's_order": {"agree": 1, "disagree": 0}, "mean_difference": -0.045, "mean_absolute_difference_as_percent_of_the_mean_size": 2.3, "mean_absolute_difference_in_changes_between_members_as_percent_of_their_mean_size": 4.2}, "HSE06 against r²SCAN": {"on_each_member's_sign": {"agree": 2, "disagree": 0}, "on_each_pair's_order": {"agree": 1, "disagree": 0}, "mean_difference": -0.405, "mean_absolute_difference_as_percent_of_the_mean_size": 6.7, "mean_absolute_difference_in_changes_between_members_as_percent_of_their_mean_size": 12.3}, "r²SCAN with spin–orbit coupling against r²SCAN": {"on_each_member's_sign": {"agree": 2, "disagree": 0}, "on_each_pair's_order": {"agree": 1, "disagree": 0}, "mean_difference": -0.03, "mean_absolute_difference_as_percent_of_the_mean_size": 0.8, "mean_absolute_difference_in_changes_between_members_as_percent_of_their_mean_size": 1.4}}}, {"quantity": "the mean weak-field Hall coefficient at 295 K, for equal relaxation times, in 1e-10 m³/C", "methods_and_checks": ["Plane-wave PAW DFT, on perfect crystals at zero pressure, some of which may really be disordered, or stable only at another pressure or temperature. The main method is r²SCAN. Every method takes the main one's 0 K lattice. The transport is semiclassical, and the scattering isn't calculated: all states are assumed to have equal times. The mean is a third of the Hall tensor's trace, and is negative for electrons. Our Hall coefficients missed their lab check, which was fixed beforehand for equal paths. In 15 nonmagnetic compounds at room temperature, two of them silicides and none an aluminide, the main method's differed from the measured ones by a median 59%, with one sign wrong, and 5 of 14 elements' signs were wrong too. For equal times the compounds' differed by 57%, with no sign wrong. With the phonons' own scattering they differed by 39%, with no sign wrong, in the 14 that gave a value. Most of the measurements are of films or were read off figures, and three doubtful ones were left out. Other studies of three of our worst misses, which we looked for only afterwards, differ from those used by up to tenfold and lie nearer to ours, so these figures may overstate our errors up to twofold."], "members": [{"member": "LaSe (Fm-3m)", "note": "Dispersion may matter to its structure, and was left out, so any weakly bound layers or chains may lie too far apart.", "r²SCAN": -3.14, "PBEsol": -3.14, "LAK": -3.14, "HSE06": -3.12, "r²SCAN with spin–orbit coupling": -3.15}, {"member": "La3Se4 (I-43d)", "note": "Dispersion may matter to its structure, and was left out, so any weakly bound layers or chains may lie too far apart. In HSE06 the program warned of a possible lower state, with a gap or unpaired spins, though true metals can get that warning too. None was searched for.", "r²SCAN": -12.6, "PBEsol": -12.6, "LAK": -12.7, "HSE06": -13.0, "r²SCAN with spin–orbit coupling": -12.2}], "agreement": {"margin": 0.05, "all methods": {"on_each_member's_sign": {"agree": 2, "disagree": 0}, "on_each_pair's_order": {"agree": 1, "disagree": 0}}, "PBEsol against r²SCAN": {"on_each_member's_sign": {"agree": 2, "disagree": 0}, "on_each_pair's_order": {"agree": 1, "disagree": 0}, "mean_difference": 0.0, "mean_absolute_difference_as_percent_of_the_mean_size": 0.0, "mean_absolute_difference_in_changes_between_members_as_percent_of_their_mean_size": 0.0}, "LAK against r²SCAN": {"on_each_member's_sign": {"agree": 2, "disagree": 0}, "on_each_pair's_order": {"agree": 1, "disagree": 0}, "mean_difference": -0.05, "mean_absolute_difference_as_percent_of_the_mean_size": 0.6, "mean_absolute_difference_in_changes_between_members_as_percent_of_their_mean_size": 1.1}, "HSE06 against r²SCAN": {"on_each_member's_sign": {"agree": 2, "disagree": 0}, "on_each_pair's_order": {"agree": 1, "disagree": 0}, "mean_difference": -0.19, "mean_absolute_difference_as_percent_of_the_mean_size": 2.7, "mean_absolute_difference_in_changes_between_members_as_percent_of_their_mean_size": 4.4}, "r²SCAN with spin–orbit coupling against r²SCAN": {"on_each_member's_sign": {"agree": 2, "disagree": 0}, "on_each_pair's_order": {"agree": 1, "disagree": 0}, "mean_difference": 0.195, "mean_absolute_difference_as_percent_of_the_mean_size": 2.6, "mean_absolute_difference_in_changes_between_members_as_percent_of_their_mean_size": 4.3}}}, {"quantity": "the transverse magnetoresistance at 295 K, in 10 T and for a path of 10 nm, in %", "methods_and_checks": ["Plane-wave PAW DFT, on perfect crystals at zero pressure, some of which may really be disordered, or stable only at another pressure or temperature. The main method is r²SCAN. Every method takes the main one's 0 K lattice. The transport is semiclassical, and the scattering isn't calculated: all states are assumed to have equal paths. It's a mean over three axes at right angles, and has no lab check."], "members": [{"member": "LaSe (Fm-3m)", "note": "Dispersion may matter to its structure, and was left out, so any weakly bound layers or chains may lie too far apart.", "r²SCAN": 0.21, "PBEsol": 0.18, "LAK": 0.25, "HSE06": 0.26, "r²SCAN with spin–orbit coupling": 0.21}, {"member": "La3Se4 (I-43d)", "note": "Dispersion may matter to its structure, and was left out, so any weakly bound layers or chains may lie too far apart. In HSE06 the program warned of a possible lower state, with a gap or unpaired spins, though true metals can get that warning too. None was searched for.", "r²SCAN": 0.71, "PBEsol": 0.9, "LAK": 0.62, "HSE06": 0.72, "r²SCAN with spin–orbit coupling": 0.75}], "agreement": {"margin": 0.01, "all methods": {"on_each_member's_sign": {"agree": 2, "disagree": 0}, "on_each_pair's_order": {"agree": 1, "disagree": 0}}, "PBEsol against r²SCAN": {"on_each_member's_sign": {"agree": 2, "disagree": 0}, "on_each_pair's_order": {"agree": 1, "disagree": 0}, "mean_difference": 0.08, "mean_absolute_difference_as_percent_of_the_mean_size": 23.9, "mean_absolute_difference_in_changes_between_members_as_percent_of_their_mean_size": 44.0}, "LAK against r²SCAN": {"on_each_member's_sign": {"agree": 2, "disagree": 0}, "on_each_pair's_order": {"agree": 1, "disagree": 0}, "mean_difference": -0.025, "mean_absolute_difference_as_percent_of_the_mean_size": 14.1, "mean_absolute_difference_in_changes_between_members_as_percent_of_their_mean_size": 26.0}, "HSE06 against r²SCAN": {"on_each_member's_sign": {"agree": 2, "disagree": 0}, "on_each_pair's_order": {"agree": 1, "disagree": 0}, "mean_difference": 0.03, "mean_absolute_difference_as_percent_of_the_mean_size": 6.5, "mean_absolute_difference_in_changes_between_members_as_percent_of_their_mean_size": 8.0}, "r²SCAN with spin–orbit coupling against r²SCAN": {"on_each_member's_sign": {"agree": 2, "disagree": 0}, "on_each_pair's_order": {"agree": 1, "disagree": 0}, "mean_difference": 0.02, "mean_absolute_difference_as_percent_of_the_mean_size": 4.3, "mean_absolute_difference_in_changes_between_members_as_percent_of_their_mean_size": 8.0}}}]}